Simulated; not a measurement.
{"material": "P-3m1 SiTe₂(0001) on Fm-3m LaH₂(110)", "family": "joints between two conductors", "design": {"substrate": "LaH2", "film": "SiTe2", "fit": 1}, "method": "One abrupt interface between two stoichiometric slabs in vacuum, at 0 K, with the film strained to the substrate. Indices are on the axes of each space group's standard setting. Each crystal was relaxed beforehand in r²SCAN+rVV10 in VASP. The learned potential PET-MAD ranked its faces and endings, and with D3 chose the arrangement, and but for magnetic metals and some other magnets set the film's thinning and inner displacements and each slab's far face, which DFT holds as they are. r²SCAN+rVV10 in our DFT code (PAW, 480 eV, dipole correction) relaxed up to 6 Å on each side of the interface, and the same atoms of each slab alone, for up to three pairs of endings. The values are those of the pair with the highest work of separation less the cost of its two cuts, which is the potential's less what the bare slabs gain in DFT.", "check_against_measurements": {"summary": "The works were compared with published values for 30 pairs. The 6 pairs of solid elements, whose values rest on estimated surface energies, were 0.27 J/m² off (root mean square), but the 24 of a metal on a carbide, nitride or boride, mostly measured as liquid drops and then raised by 28% (the median by which the solid metals' calculated surface energies exceed their liquids' measured surface tensions), were 1.3 J/m² too high on average, and their differences hardly beat predicting none (1.15 against 1.26 J/m²). The work functions of 41 faces, nearly all of elements, were 0.31 eV off, and 0.11 eV too low on average. Works between other compounds, and the distance, are unchecked. About a fifth of the library was added after this comparison: most of its magnets, ordered alloys and semimetals, every crystal of over 24 atoms, and those with Pr, Nd or a noble gas.", "properties": {"work of separation": {"bar": "missed, with an error in a change of 1.18 J/m², against a bar of 0.45 and 1.44 for predicting no change", "least_change_taken_as_resolved": "1.45 J/m²"}, "contact potential": {"bar": "missed, with an error in a change of 0.41 eV, against a bar of 0.30 and 0.82 for predicting no change", "least_change_taken_as_resolved": "0.45 eV"}}}, "warnings": ["Nothing tests how far the two crystals would react in time, or whether this interface could be grown. Other faces, endings or oxygen contents can give very different values."], "caution": "Some of these results are doubtful; see the notes after them.", "substrate": {"formula": "LaH2", "space_group": "Fm-3m", "lattice_lengths_A": [5.651, 5.651, 5.651], "face": "(110)", "cells_in_the_ending": 1, "outer_planes_before_relaxing": "LaH₂, LaH₂ at 2.0 Å", "on_the_relaxed_bare_face": "each element's outermost atom lies at a depth of 0.0 Å for H and 0.2 Å for La", "bare_work_function_eV": 1.73}, "film": {"formula": "SiTe2", "space_group": "P-3m1", "lattice_lengths_A": [3.786, 3.786, 6.783], "face": "(0001)", "cells_in_the_ending": 1, "outer_planes_before_relaxing": "Te, Si at 1.6 Å", "on_the_relaxed_bare_face": "each element's outermost atom lies at a depth of 0.0 Å for Te and 1.6 Å for Si", "note": "The lattice lengths are the unstrained crystal's, and the bare levels the strained film's.", "bare_work_function_eV": 4.95}, "fit": "13 cells of SiTe₂(0001) on 7 of LaH₂(110), with [5-4-10] along [1-11], in 158.1 Å² and 204 atoms; the film is strained by +0.4% and −2.5% in the plane and +1.3% along its normal", "values": {"work_of_separation_J_per_m2": 1.82, "shortest_distance_across_A": 2.89, "contact_potential_eV": 3.22}, "standard_errors": {}, "definitions": {"work_of_separation_J_per_m2": "The energy to part the interface into two relaxed slabs, with the film still strained.", "shortest_distance_across_A": "The shortest distance between an atom of the substrate and one of the film.", "contact_potential_eV": "The film's work function less the substrate's, on the bare faces that join."}, "search": ["the learned potential PET-MAD, with D3's dispersion, relaxed 32 placings, and has a work of separation of 1.72 J/m² for this one", "LaH₂ ends, before relaxing and in one cell of its face, in LaH₂, LaH₂ at 2.0 Å", "SiTe₂ ends, before relaxing and in one cell of its face, in Te, Si at 1.6 Å"], "other_endings": [], "bonding": "shortest distance across 2.89 Å (Te–H, the film's atom first); contacts within 1.17 times their covalent radii and 0.7 Å of both atoms' shortest: Te–La 20.9 per nm² at 2.99–3.70 Å", "structure": {"cell_A": [[-7.991, 5.651, 0.0], [-11.987, -11.302, 0.0], [0.0, 0.0, 35.84]], "symbols": "La H H La H H La H H La H H La H H La H H La H H La H H La H H La H H La H H La H H La H H La H H La H H La H H La H H La H H La H H La H H La H H La H H La H H La H H La H H La H H La H H La H H La H H La H H La H H La H H La H H La H H La H H La H H La H H La H H La H H La H H La H H La H H Te Si Te Te Si Te Te Si Te Te Si Te Te Si Te Te Si Te Te Si Te Te Si Te Te Si Te Te Si Te Te Si Te Te Si Te Te Si Te Te Si Te Te Si Te Te Si Te Te Si Te Te Si Te Te Si Te Te Si Te Te Si Te Te Si Te Te Si Te Te Si Te Te Si Te Te Si Te", "substrate_atoms": 126, "positions_from_the_learned_potential_A": [[-13.98, -2.82, 6.86], [-7.99, -7.16, 6.62], [-15.98, -4.14, 6.62], [-15.99, -5.65, 8.59], [-13.99, -4.26, 8.65], [-13.99, -1.38, 8.64], [-13.98, -2.82, 10.64], [-8.0, -7.05, 10.64], [-15.99, -4.25, 10.64], [-15.97, -5.65, 12.61], [-13.98, -4.25, 12.63], [-13.98, -1.4, 12.64], [-13.96, -2.83, 14.64], [-7.98, -7.06, 14.67], [-15.95, -4.26, 14.67], [-15.88, -5.67, 16.79], [-13.92, -4.39, 16.39], [-13.99, -1.27, 16.36], [-9.99, -2.82, 6.86], [-11.99, -1.51, 6.62], [-11.99, -4.14, 6.62], [-11.99, -5.65, 8.59], [-10.0, -4.26, 8.65], [-9.99, -1.38, 8.64], [-9.99, -2.82, 10.64], [-11.99, -1.39, 10.64], [-11.99, -4.25, 10.64], [-11.97, -5.65, 12.61], [-9.99, -4.25, 12.64], [-9.99, -1.4, 12.64], [-9.98, -2.82, 14.66], [-11.99, -1.4, 14.67], [-11.97, -4.25, 14.65], [-11.9, -5.63, 16.76], [-9.94, -4.4, 16.37], [-10.03, -1.25, 16.37], [-9.99, 2.83, 6.86], [-4.0, -1.51, 6.62], [-11.99, 1.51, 6.62], [-11.99, 0.0, 8.59], [-10.0, 1.39, 8.65], [-2.0, -1.38, 8.64], [-9.99, 2.83, 10.64], [-4.0, -1.39, 10.64], [-11.99, 1.4, 10.64], [-11.99, 0.01, 12.62], [-10.0, 1.41, 12.65], [-2.01, -1.4, 12.64], [-10.01, 2.85, 14.65], [-4.02, -1.38, 14.68], [-12.0, 1.41, 14.67], [-12.02, -0.03, 16.78], [-10.03, 1.25, 16.32], [-2.03, -1.23, 16.4], [-5.99, -2.82, 6.86], [-7.99, -1.51, 6.62], [-7.99, -4.14, 6.62], [-7.99, -5.65, 8.59], [-6.0, -4.26, 8.65], [-6.0, -1.38, 8.64], [-5.99, -2.82, 10.64], [-8.0, -1.39, 10.64], [-7.99, -4.25, 10.64], [-7.99, -5.65, 12.62], [-6.0, -4.24, 12.64], [-6.0, -1.39, 12.63], [-6.0, -2.81, 14.65], [-8.0, -1.39, 14.67], [-7.99, -4.25, 14.67], [-7.96, -5.65, 16.77], [-5.99, -4.39, 16.36], [-6.04, -1.25, 16.4], [-5.99, 2.83, 6.86], [-7.99, 4.14, 6.62], [-7.99, 1.51, 6.62], [-7.99, 0.0, 8.59], [-6.0, 1.39, 8.65], [-17.99, -7.03, 8.64], [-5.99, 2.83, 10.64], [-8.0, 4.26, 10.64], [-7.99, 1.4, 10.64], [-8.0, 0.01, 12.62], [-6.01, 1.4, 12.63], [-17.98, -7.05, 12.63], [-6.0, 2.84, 14.63], [-8.01, 4.25, 14.67], [-8.02, 1.42, 14.66], [-8.07, -0.02, 16.81], [-6.05, 1.2, 16.25], [-17.96, -6.85, 16.29], [-13.98, -8.47, 6.86], [-15.99, -7.16, 6.62], [-3.99, 1.51, 6.62], [-4.0, 0.0, 8.59], [-2.01, 1.39, 8.65], [-13.99, -7.03, 8.64], [-13.98, -8.47, 10.64], [-15.99, -7.05, 10.64], [-4.0, 1.4, 10.64], [-4.0, 0.0, 12.62], [-2.0, 1.39, 12.63], [-13.97, -7.05, 12.64], [-13.96, -8.5, 14.63], [-15.96, -7.07, 14.65], [-4.01, 1.42, 14.65], [-4.08, 0.03, 16.82], [-2.0, 1.2, 16.31], [-13.92, -6.87, 16.25], [-9.99, -8.47, 6.86], [-11.99, -7.16, 6.62], [-11.99, -9.79, 6.62], [-11.99, -11.3, 8.59], [-17.99, -4.26, 8.65], [-9.99, -7.03, 8.64], [-9.99, -8.47, 10.64], [-11.99, -7.05, 10.64], [-11.99, -9.9, 10.64], [-19.97, -5.65, 12.62], [-17.98, -4.26, 12.63], [-9.98, -7.06, 12.64], [-9.96, -8.5, 14.64], [-11.96, -7.08, 14.65], [-11.96, -9.91, 14.67], [-19.96, -5.66, 16.83], [-17.94, -4.42, 16.4], [-9.94, -6.92, 16.33], [-10.1, -1.68, 29.22], [-8.38, -0.36, 27.6], [-10.33, 0.5, 25.96], [-10.1, -1.71, 22.46], [-8.32, -0.35, 21.02], [-10.23, 0.56, 19.32], [-13.79, -2.11, 29.22], [-12.06, -0.8, 27.6], [-6.03, -5.58, 25.96], [-13.84, -2.1, 22.49], [-12.07, -0.79, 21.02], [-6.03, -5.55, 19.32], [-7.95, -4.72, 29.22], [-6.22, -3.41, 27.6], [-8.18, -2.54, 25.96], [-8.05, -4.62, 22.41], [-6.27, -3.36, 20.87], [-8.14, -2.6, 18.97], [-15.33, -5.59, 29.22], [-13.6, -4.28, 27.6], [-15.56, -3.41, 25.96], [-15.34, -5.46, 22.52], [-13.67, -4.19, 20.79], [-15.69, -3.32, 19.14], [-9.49, -8.2, 29.22], [-7.76, -6.88, 27.6], [-9.72, -6.02, 25.96], [-9.57, -8.15, 22.58], [-7.84, -6.86, 21.05], [-9.85, -6.0, 19.3], [-11.64, -5.16, 29.22], [-9.91, -3.84, 27.6], [-11.87, -2.97, 25.96], [-11.71, -5.0, 22.41], [-9.98, -3.76, 20.74], [-11.93, -2.92, 18.91], [-19.02, -6.02, 29.22], [-17.29, -4.71, 27.6], [-11.25, -9.49, 25.96], [-19.0, -5.98, 22.68], [-17.34, -4.66, 20.98], [-11.34, -9.43, 19.37], [-13.18, -8.63, 29.22], [-11.45, -7.32, 27.6], [-13.41, -6.45, 25.96], [-13.26, -8.6, 22.65], [-11.56, -7.3, 21.12], [-13.58, -6.42, 19.29], [-8.57, 1.8, 29.22], [-6.84, 3.11, 27.6], [-8.8, 3.98, 25.96], [-8.61, 1.76, 22.61], [-6.89, 3.15, 21.17], [-8.76, 3.94, 19.41], [-2.73, -0.81, 29.22], [-1.0, 0.5, 27.6], [-2.96, 1.37, 25.96], [-2.72, -0.83, 22.67], [-0.98, 0.5, 21.11], [-2.88, 1.41, 19.4], [-4.88, 2.23, 29.22], [-15.14, -7.75, 27.6], [-17.09, -6.89, 25.96], [-4.93, 2.22, 22.66], [-15.24, -7.72, 21.14], [-17.2, -6.86, 19.37], [-12.25, 1.36, 29.22], [-10.53, 2.68, 27.6], [-4.49, -2.11, 25.96], [-12.33, 1.37, 22.51], [-10.56, 2.71, 21.06], [-4.4, -2.14, 19.23], [-6.41, -1.24, 29.22], [-4.69, 0.07, 27.6], [-6.64, 0.94, 25.96], [-6.4, -1.28, 22.54], [-4.62, 0.05, 21.07], [-6.49, 0.98, 19.34]], "relaxed_positions_A": [[-13.98, -2.82, 6.86], [-7.99, -7.16, 6.62], [-15.98, -4.14, 6.62], [-15.99, -5.65, 8.59], [-13.99, -4.26, 8.65], [-13.99, -1.38, 8.64], [-13.98, -2.82, 10.64], [-8.0, -7.05, 10.64], [-15.99, -4.25, 10.64], [-15.89, -5.69, 12.65], [-13.95, -4.28, 12.47], [-13.94, -1.4, 12.61], [-13.9, -2.93, 14.51], [-7.86, -7.11, 14.6], [-15.94, -4.21, 14.63], [-15.62, -5.49, 16.72], [-13.93, -5.47, 14.48], [-13.97, -1.35, 16.16], [-9.99, -2.82, 6.86], [-11.99, -1.51, 6.62], [-11.99, -4.14, 6.62], [-11.99, -5.65, 8.59], [-10.0, -4.26, 8.65], [-9.99, -1.38, 8.64], [-9.99, -2.82, 10.64], [-11.99, -1.39, 10.64], [-11.99, -4.25, 10.64], [-11.99, -5.71, 12.7], [-9.96, -4.26, 12.58], [-10.0, -1.45, 12.69], [-9.99, -2.99, 14.8], [-11.99, -1.39, 14.54], [-11.92, -3.81, 13.9], [-11.76, -6.47, 16.94], [-10.14, -5.71, 14.79], [-10.06, -1.12, 16.05], [-9.99, 2.83, 6.86], [-4.0, -1.51, 6.62], [-11.99, 1.51, 6.62], [-11.99, 0.0, 8.59], [-10.0, 1.39, 8.65], [-2.0, -1.38, 8.64], [-9.99, 2.83, 10.64], [-4.0, -1.39, 10.64], [-11.99, 1.4, 10.64], [-11.98, 0.04, 12.59], [-10.0, 1.48, 12.71], [-2.05, -1.45, 12.56], [-10.09, 2.97, 14.79], [-4.08, -1.35, 14.57], [-12.02, 1.47, 14.52], [-12.02, -0.13, 16.67], [-10.09, 0.96, 15.81], [-2.04, 0.13, 14.27], [-5.99, -2.82, 6.86], [-7.99, -1.51, 6.62], [-7.99, -4.14, 6.62], [-7.99, -5.65, 8.59], [-6.0, -4.26, 8.65], [-6.0, -1.38, 8.64], [-5.99, -2.82, 10.64], [-8.0, -1.39, 10.64], [-7.99, -4.25, 10.64], [-8.0, -5.65, 12.61], [-6.0, -4.21, 12.67], [-6.02, -1.41, 12.67], [-6.06, -2.8, 14.86], [-8.11, -1.4, 14.54], [-7.99, -4.27, 14.52], [-7.85, -5.96, 16.8], [-6.01, -4.93, 15.71], [-6.06, -0.62, 15.68], [-5.99, 2.83, 6.86], [-7.99, 4.14, 6.62], [-7.99, 1.51, 6.62], [-7.99, 0.0, 8.59], [-6.0, 1.39, 8.65], [-17.99, -7.03, 8.64], [-5.99, 2.83, 10.64], [-8.0, 4.26, 10.64], [-7.99, 1.4, 10.64], [-8.01, 0.03, 12.61], [-6.02, 1.47, 12.7], [-17.99, -7.03, 12.66], [-6.11, 2.97, 14.8], [-8.01, 4.35, 14.57], [-8.03, 1.45, 14.58], [-8.14, 0.07, 16.68], [-6.06, 1.4, 16.45], [-17.73, -6.28, 15.8], [-13.98, -8.47, 6.86], [-15.99, -7.16, 6.62], [-3.99, 1.51, 6.62], [-4.0, 0.0, 8.59], [-2.01, 1.39, 8.65], [-13.99, -7.03, 8.64], [-13.98, -8.47, 10.64], [-15.99, -7.05, 10.64], [-4.0, 1.4, 10.64], [-3.97, 0.03, 12.67], [-2.02, 1.44, 12.48], [-13.96, -7.14, 12.6], [-13.99, -8.66, 14.58], [-15.92, -7.17, 14.69], [-4.15, 1.47, 14.75], [-4.19, 0.26, 16.9], [-1.97, 1.22, 16.5], [-13.95, -7.2, 16.44], [-9.99, -8.47, 6.86], [-11.99, -7.16, 6.62], [-11.99, -9.79, 6.62], [-11.99, -11.3, 8.59], [-17.99, -4.26, 8.65], [-9.99, -7.03, 8.64], [-9.99, -8.47, 10.64], [-11.99, -7.05, 10.64], [-11.99, -9.9, 10.64], [-20.07, -5.65, 12.63], [-17.96, -4.33, 12.59], [-9.98, -7.05, 12.52], [-9.87, -8.44, 14.5], [-11.99, -7.34, 14.63], [-11.83, -9.86, 14.65], [-19.63, -5.36, 16.81], [-17.63, -4.18, 16.39], [-9.7, -7.37, 16.52], [-10.19, -1.56, 29.6], [-8.46, -0.24, 27.97], [-10.42, 0.62, 26.33], [-10.25, -1.44, 23.05], [-8.48, -0.29, 21.5], [-10.22, 0.25, 19.48], [-13.88, -1.99, 29.6], [-12.15, -0.68, 27.97], [-6.12, -5.46, 26.33], [-13.97, -1.94, 22.65], [-12.07, -0.61, 21.29], [-5.91, -5.52, 19.39], [-8.04, -4.6, 29.6], [-6.31, -3.29, 27.97], [-8.27, -2.42, 26.33], [-8.11, -4.52, 22.51], [-6.37, -3.12, 21.07], [-8.11, -2.97, 17.42], [-15.42, -5.47, 29.6], [-13.69, -4.16, 27.97], [-15.65, -3.29, 26.33], [-15.63, -5.34, 22.5], [-13.82, -4.11, 21.11], [-15.58, -3.16, 19.14], [-9.58, -8.08, 29.6], [-7.85, -6.76, 27.97], [-9.81, -5.9, 26.33], [-9.63, -8.06, 22.47], [-7.88, -6.69, 20.98], [-9.85, -5.71, 19.38], [-11.73, -5.04, 29.6], [-10.0, -3.72, 27.97], [-11.96, -2.85, 26.33], [-11.8, -4.87, 22.67], [-10.12, -3.47, 21.16], [-12.25, -3.44, 17.18], [-19.1, -5.9, 29.6], [-17.38, -4.59, 27.97], [-11.34, -9.37, 26.33], [-19.15, -5.85, 22.42], [-17.47, -4.47, 20.64], [-11.57, -9.07, 19.21], [-13.26, -8.51, 29.6], [-11.54, -7.2, 27.97], [-13.49, -6.33, 26.33], [-13.41, -8.28, 22.86], [-11.63, -7.04, 21.13], [-13.64, -6.21, 19.45], [-8.65, 1.92, 29.6], [-6.93, 3.23, 27.97], [-8.88, 4.1, 26.33], [-8.75, 1.95, 22.75], [-7.05, 3.07, 20.97], [-8.37, 3.11, 17.43], [-2.81, -0.69, 29.6], [-1.09, 0.62, 27.97], [-3.04, 1.49, 26.33], [-2.95, -0.8, 23.24], [-1.43, 0.68, 21.91], [-2.84, 0.87, 19.82], [-4.97, 2.35, 29.6], [-15.23, -7.63, 27.97], [-17.18, -6.77, 26.33], [-5.16, 2.44, 22.72], [-15.35, -7.61, 21.14], [-17.34, -6.7, 19.02], [-12.34, 1.48, 29.6], [-10.62, 2.8, 27.97], [-4.58, -1.99, 26.33], [-12.44, 1.59, 22.62], [-10.63, 2.85, 21.14], [-4.13, -2.72, 17.41], [-6.5, -1.12, 29.6], [-4.78, 0.19, 27.97], [-6.73, 1.06, 26.33], [-6.59, -1.16, 23.07], [-4.81, 0.15, 21.57], [-6.46, 0.44, 19.5]], "largest_force_eV_per_A": 0.078}, "notes_on_the_results": {"warnings": ["The joined cell has rearranged, moving an atom of H in LaH₂ by 2.8 Å and an atom of Te in SiTe₂ by 2.6 Å, and another search could end elsewhere.", "The crystals have begun to react or mix, and the values include that. These atoms have lost at least half of their shortest bonds to their own crystal, and are bonded to the other: 4 Te of SiTe₂ (from Si to La)."]}, "run_times": ["structure search with the learned potential PET-MAD and D3 (204 atoms): 540 s on 16 vCPUs (AMD EPYC).", "r²SCAN+rVV10 relaxation of a slab in our DFT code, 4 runs (78 to 204 atoms): 38 to 2,028 s each on 16 vCPUs (AMD EPYC).", "r²SCAN+rVV10 single point of a slab in our DFT code, 3 runs (78 to 204 atoms): 28 to 271 s each on 16 vCPUs (AMD EPYC)."]}